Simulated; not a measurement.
{"formula": "Y2RuRh", "space_group": "Fm-3m", "property": "Mössbauer parameters", "of": {"nucleus": "99Ru"}, "method": {"name": "r²SCAN", "program": "dft", "known_error": "In our tests its isomer shifts missed 11 measured ones by 0.06 mm/s on average, of a range of 1.9."}, "notes": ["The parameters are for atoms at rest. Velocities are for the γ ray of 89.4 keV.", "The isomer shift is against Ru metal, from the density at the nucleus by a straight line that is fitted to the measured shifts of 11 sites. Four of those are complex ions, which we calculated in salts of our own choice."], "structure": {"cell": {"a": 6.803}, "sites": [["Y", "8c", 0.25, 0.25, 0.25], ["Ru", "4a", 0, 0, 0], ["Rh", "4b", 0.5, 0.5, 0.5]], "relaxed_in": "r²SCAN", "starting_structure": "a calculated one from the Open Quantum Materials Database"}, "values": {"sites": {"Ru": {"isomer_shift_mm_per_s": -0.23, "quadrupole_coupling_mm_per_s": 0}}}, "ground_state": {"method": "r²SCAN", "program": "dft", "energy_above_hull_meV_per_atom": 9, "magnetic_order": "none"}, "notes_on_the_results": {"notes": ["By Löwdin's projections, Ru's d orbitals hold 7.61 electrons. These counts move charge from anions to cations, so they compare only between sites with like neighbours, and to about 0.03 electron."]}, "run_times": {"this_property": ["r²SCAN single point with electric field gradients, 2 runs (4 atoms): 14 s (17×17×17 k-mesh) and 25 s (23×23×23 k-mesh) on 4 vCPUs (Intel Xeon).", "r²SCAN single point (4 atoms, 14×14×14 k-mesh): 10 s on 4 vCPUs (Intel Xeon).", "Together these used 3.3 vCPU-minutes."]}}